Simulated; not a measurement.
{"series": "the step H in the O vacancy + H on a nearby anion → the vacancy + H₂, in a cell of charge +2, at the O vacancy of amorphous SiO₂ in a stack of amorphous SiO₂ on amorphous InGaZnO₄, by its depth at interface 2, amorphous InGaZnO₄ over amorphous SiO₂", "what_changes": "its depth, and with it the local bonds and strain, which differ from site to site", "about": "These values are gathered from the members' own records, and the series may have further members that aren't given here. A pair of members is compared in the methods that have both. The methods disagree on it if two put it in opposite orders, each by more than any stated margin, and it's otherwise too close to tell if one is within that margin. Signs are counted likewise. A percentage is null where the mean size is within the margin. Agreement between methods doesn't show that they're right.", "quantities": [{"quantity": "the barrier from the start, in eV", "methods_and_checks": ["Plane-wave PAW DFT, with waves that fade out about a cutoff of 510 eV and end at 561, the one k-point (¼, ¼, ¼) and 0.01 eV of Gaussian smearing. A learned potential proposed each route, and r²SCAN and HSE06 each relaxed its ends and its elastic band, unless a member's note says otherwise. The other hybrids are single points on HSE06's path, and the other functionals on r²SCAN's. Each member has its own lowest route, so the partner atoms can differ, as well as what the series changes. A route has a start and an end. Each is this route's own local minimum, with the reactants or the products side by side, and their lowest form can lie well under it. Against 10 measured activation energies of H₂'s reaction with dangling bonds and of the H's loss, with zero-point terms, HSE06 was 0.35 eV off on average (16% of their size). That missed our marks, but beat predicting no change between like cases. The others' mean misses were: HISS 0.36 eV (17%), r²SCAN 0.39 eV (18%). At the Si and Ge of a channel, its barriers counted from H₂ in the gas were on average 0.33 eV too low (21%), and its energies to free an H atom 0.48 eV too high (18%). Some of the measured barriers count from H₂ dissolved in the oxide, which could move that first error by 0.1 eV (6%) either way. Those are all in Si, SiGe, SiC or SiO₂, and no other material's, passivant's or step's energy was checked."], "members": [{"member": "at a depth of -0.7 Å (O222, which was bonded to one In, one Si and one Zn)", "note": "In HSE06 and r²SCAN an atom over 5 Å away moves by over 0.4 Å between the ends, so the energies may include a change in the stack itself. The two paths differ in whether In21–O82 changes, so some of the functionals' spread may come from that.", "HSE06": 1.72, "HISS": 1.75, "r²SCAN": 1.6}, {"member": "at a depth of 0.1 Å (O180, which was bonded to two In and one Si)", "note": "In HSE06 the end reacted as it relaxed, so it was relaxed again with Si170–H246, In39–H246 and In34–H246 held apart, at about a learned potential's distance. It is no minimum, and energies that count from it depend on that distance. In HSE06 and r²SCAN the program warned that the band's barrier is doubtful. In HSE06 and r²SCAN no point of the path is higher than its end, which stands for the top. The two paths differ in whether Zn51–O201 changes, so some of the functionals' spread may come from that.", "HSE06": 2.0, "HISS": 2.1, "r²SCAN": 1.86}], "agreement": {"margin": 0.05, "all methods": {"on_each_member's_sign": {"agree": 2, "disagree": 0}, "on_each_pair's_order": {"agree": 1, "disagree": 0}}, "HISS against HSE06": {"on_each_member's_sign": {"agree": 2, "disagree": 0}, "on_each_pair's_order": {"agree": 1, "disagree": 0}, "mean_difference": 0.065, "mean_absolute_difference_as_percent_of_the_mean_size": 3.5, "mean_absolute_difference_in_changes_between_members_as_percent_of_their_mean_size": 25.0}, "r²SCAN against HSE06": {"on_each_member's_sign": {"agree": 2, "disagree": 0}, "on_each_pair's_order": {"agree": 1, "disagree": 0}, "mean_difference": -0.13, "mean_absolute_difference_as_percent_of_the_mean_size": 7.0, "mean_absolute_difference_in_changes_between_members_as_percent_of_their_mean_size": 7.1}}}, {"quantity": "the reverse barrier, in eV", "methods_and_checks": ["Plane-wave PAW DFT, with waves that fade out about a cutoff of 510 eV and end at 561, the one k-point (¼, ¼, ¼) and 0.01 eV of Gaussian smearing. A learned potential proposed each route, and r²SCAN and HSE06 each relaxed its ends and its elastic band, unless a member's note says otherwise. The other hybrids are single points on HSE06's path, and the other functionals on r²SCAN's. Each member has its own lowest route, so the partner atoms can differ, as well as what the series changes. A route has a start and an end. Each is this route's own local minimum, with the reactants or the products side by side, and their lowest form can lie well under it. Against 10 measured activation energies of H₂'s reaction with dangling bonds and of the H's loss, with zero-point terms, HSE06 was 0.35 eV off on average (16% of their size). That missed our marks, but beat predicting no change between like cases. The others' mean misses were: HISS 0.36 eV (17%), r²SCAN 0.39 eV (18%). At the Si and Ge of a channel, its barriers counted from H₂ in the gas were on average 0.33 eV too low (21%), and its energies to free an H atom 0.48 eV too high (18%). Some of the measured barriers count from H₂ dissolved in the oxide, which could move that first error by 0.1 eV (6%) either way. Those are all in Si, SiGe, SiC or SiO₂, and no other material's, passivant's or step's energy was checked."], "members": [{"member": "at a depth of -0.7 Å (O222, which was bonded to one In, one Si and one Zn)", "note": "In HSE06 and r²SCAN an atom over 5 Å away moves by over 0.4 Å between the ends, so the energies may include a change in the stack itself. The two paths differ in whether In21–O82 changes, so some of the functionals' spread may come from that.", "HSE06": 0.58, "HISS": 0.66, "r²SCAN": 0.57}, {"member": "at a depth of 0.1 Å (O180, which was bonded to two In and one Si)", "note": "In HSE06 the end reacted as it relaxed, so it was relaxed again with Si170–H246, In39–H246 and In34–H246 held apart, at about a learned potential's distance. It is no minimum, and energies that count from it depend on that distance. In HSE06 and r²SCAN the program warned that the band's barrier is doubtful. In HSE06 and r²SCAN no point of the path is higher than its end, which stands for the top. The two paths differ in whether Zn51–O201 changes, so some of the functionals' spread may come from that.", "HSE06": 0.0, "HISS": 0.0, "r²SCAN": 0.0}], "agreement": {"margin": 0.05, "all methods": {"on_each_member's_sign": {"agree": 1, "disagree": 0, "too_close_to_tell": 1}, "on_each_pair's_order": {"agree": 1, "disagree": 0}}, "HISS against HSE06": {"on_each_member's_sign": {"agree": 1, "disagree": 0, "too_close_to_tell": 1}, "on_each_pair's_order": {"agree": 1, "disagree": 0}, "mean_difference": 0.04, "mean_absolute_difference_as_percent_of_the_mean_size": 13.8, "mean_absolute_difference_in_changes_between_members_as_percent_of_their_mean_size": 13.8}, "r²SCAN against HSE06": {"on_each_member's_sign": {"agree": 1, "disagree": 0, "too_close_to_tell": 1}, "on_each_pair's_order": {"agree": 1, "disagree": 0}, "mean_difference": -0.005, "mean_absolute_difference_as_percent_of_the_mean_size": 1.7, "mean_absolute_difference_in_changes_between_members_as_percent_of_their_mean_size": 1.7}}}, {"quantity": "the reaction energy, in eV", "methods_and_checks": ["Plane-wave PAW DFT, with waves that fade out about a cutoff of 510 eV and end at 561, the one k-point (¼, ¼, ¼) and 0.01 eV of Gaussian smearing. A learned potential proposed each route, and r²SCAN and HSE06 each relaxed its ends and its elastic band, unless a member's note says otherwise. The other hybrids are single points on HSE06's path, and the other functionals on r²SCAN's. Each member has its own lowest route, so the partner atoms can differ, as well as what the series changes. A route has a start and an end. Each is this route's own local minimum, with the reactants or the products side by side, and their lowest form can lie well under it. Against 10 measured activation energies of H₂'s reaction with dangling bonds and of the H's loss, with zero-point terms, HSE06 was 0.35 eV off on average (16% of their size). That missed our marks, but beat predicting no change between like cases. The others' mean misses were: HISS 0.36 eV (17%), r²SCAN 0.39 eV (18%). At the Si and Ge of a channel, its barriers counted from H₂ in the gas were on average 0.33 eV too low (21%), and its energies to free an H atom 0.48 eV too high (18%). Some of the measured barriers count from H₂ dissolved in the oxide, which could move that first error by 0.1 eV (6%) either way. Those are all in Si, SiGe, SiC or SiO₂, and no other material's, passivant's or step's energy was checked."], "members": [{"member": "at a depth of -0.7 Å (O222, which was bonded to one In, one Si and one Zn)", "note": "In HSE06 and r²SCAN an atom over 5 Å away moves by over 0.4 Å between the ends, so the energies may include a change in the stack itself. The two paths differ in whether In21–O82 changes, so some of the functionals' spread may come from that.", "HSE06": 1.14, "HISS": 1.09, "r²SCAN": 1.04}, {"member": "at a depth of 0.1 Å (O180, which was bonded to two In and one Si)", "note": "In HSE06 the end reacted as it relaxed, so it was relaxed again with Si170–H246, In39–H246 and In34–H246 held apart, at about a learned potential's distance. It is no minimum, and energies that count from it depend on that distance. In HSE06 and r²SCAN the program warned that the band's barrier is doubtful. In HSE06 and r²SCAN no point of the path is higher than its end, which stands for the top. The two paths differ in whether Zn51–O201 changes, so some of the functionals' spread may come from that.", "HSE06": 2.0, "HISS": 2.1, "r²SCAN": 1.86}], "agreement": {"margin": 0.05, "all methods": {"on_each_member's_sign": {"agree": 2, "disagree": 0}, "on_each_pair's_order": {"agree": 1, "disagree": 0}}, "HISS against HSE06": {"on_each_member's_sign": {"agree": 2, "disagree": 0}, "on_each_pair's_order": {"agree": 1, "disagree": 0}, "mean_difference": 0.025, "mean_absolute_difference_as_percent_of_the_mean_size": 4.8, "mean_absolute_difference_in_changes_between_members_as_percent_of_their_mean_size": 17.4}, "r²SCAN against HSE06": {"on_each_member's_sign": {"agree": 2, "disagree": 0}, "on_each_pair's_order": {"agree": 1, "disagree": 0}, "mean_difference": -0.12, "mean_absolute_difference_as_percent_of_the_mean_size": 7.6, "mean_absolute_difference_in_changes_between_members_as_percent_of_their_mean_size": 4.7}}}]}